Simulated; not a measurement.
{"formula": "Ag2Cu4F9", "space_group": "C2/c", "property": "relaxed structure and formation energy", "method": {"name": "r²SCAN", "program": "dft", "known_error": "On oxides and halides in our tests, it missed measured formation enthalpies by 0.07 eV per atom and volumes by 1% on average. Its competing phases and elements may have used any of our builds. Put on one zero, their energies agreed within 0.13 meV per atom in nine of ten, but about one magnetic run in fifty ended in another state."}, "notes": ["The hull is built from a list of measured and predicted phases of these elements, in the same method. Most of those were relaxed by a learned potential and then loosely by DFT, which in a few left the potential's cell as it was.", "In our tests the cohesive energies of 22 transition metals missed by 0.4 eV per atom on average, and a compound carries its elements' errors in proportion.", "The states at the Fermi level are averaged over about 0.1 eV.", "A label such as Cu1 counts that element's sites, in the structure's order.", "The formation energy is relative to fcc Ag, fcc Cu and F₂ molecules.", "Our list of phases has no other structure of this formula, so none was compared.", "Without a U, r²SCAN can turn an insulating oxide or halide with moments into a metal.", "r²SCAN can give a metal moments that are too large, or that the real one lacks, and can choose the wrong order."], "structure": {"cell": {"a": 9.328, "b": 5.593, "c": 15.301, "beta": 100.15}, "sites": [["Ag", "8f", 0.012, 0.0192, 0.1562], ["Cu", "8f", 0.1575, 0.4389, 0.6798], ["Cu", "8f", 0.1707, 0.4895, 0.9851], ["F", "4e", 0, 0.6825, 0.25], ["F", "8f", 0.004, 0.4019, 0.0938], ["F", "8f", 0.1849, 0.1828, 0.9266], ["F", "8f", 0.1764, 0.2411, 0.5683], ["F", "8f", 0.1935, 0.252, 0.2498]], "relaxed_in": "r²SCAN", "before_relaxation": {"source": "a calculated one from the Alexandria database", "space_group": "C2/c", "cell": {"a": 9.633, "b": 5.679, "c": 15.619, "beta": 101.77}, "sites": [["Ag", "8f", 0.0133, 0.0184, 0.1565], ["Cu", "8f", 0.1511, 0.4311, 0.6809], ["Cu", "8f", 0.1717, 0.4903, 0.986], ["F", "4e", 0, 0.6683, 0.25], ["F", "8f", 0.0041, 0.4027, 0.0929], ["F", "8f", 0.1742, 0.1783, 0.93], ["F", "8f", 0.1838, 0.2455, 0.5704], ["F", "8f", 0.196, 0.2404, 0.2443]]}}, "values": {"formation_energy_eV_per_atom": -1.524, "energy_above_hull_meV_per_atom": 111, "cohesive_energy_eV_per_atom": 3.47, "band_gap_eV": 0.0, "states_at_fermi_level_per_eV_per_atom": 0.34, "unenhanced_sommerfeld_coefficient_mJ_per_K2_per_mol_of_atoms": 0.81, "density_g_per_cm3": 5.42, "volume_Å3_per_atom": 13.1, "magnetic_order": "ferromagnetic", "kind_of_order_is_decided_in_this_method": true, "net_moment_μB_per_formula_unit": 3.0, "dimensions_of_bonding": 3, "is_polar": false, "nearest_neighbours_Å": {"Cu–F": 1.92, "Ag–F": 2.33}, "neighbours": {"Ag": "6 F at 2.33 to 2.90 Å, 1 Cu at 2.89 Å and 1 Ag at 2.92 Å [1 more F at 3.23 Å]", "Cu1": "6 F (5 at 1.92 to 2.08 and 1 at 2.74 Å) and 1 Ag at 2.89 Å", "Cu2": "6 F (4 at 1.95 to 1.98 and 2 at 2.26 to 2.52 Å)", "F1": "2 Cu at 2.08 Å (142° apart) and 2 Ag at 2.38 Å", "F2": "3 Cu (1 at 1.95, 1 at 1.98 and 1 at 2.52 Å, the nearest two 135° apart) and 1 Ag at 2.34 Å", "F3": "3 Cu (1 at 1.95, 1 at 1.98 and 1 at 2.74 Å, the nearest two 102° apart) and 1 Ag at 2.33 Å", "F4": "3 Cu (1 at 1.97, 1 at 2.07 and 1 at 2.26 Å) and 1 Ag at 2.65 Å", "F5": "2 Cu at 1.92 and 2.03 Å (143° apart) and 2 Ag at 2.40 and 2.90 Å"}, "shortest_distances_of_other_pairs_Å": {"Cu–Cu": 3.03}, "lowest_mixture_of_other_formulas": [{"formula": "CuF2", "space_group": "P2_1/c", "share_of_atoms": 0.8, "formation_energy_eV_per_atom": -1.833, "structure_is_from": "the Materials Project"}, {"formula": "Ag2F", "space_group": "P-3m1", "share_of_atoms": 0.2, "formation_energy_eV_per_atom": -0.847, "structure_is_from": "the Materials Project"}], "energy_above_that_mixture_meV_per_atom": 111}, "notes_on_the_results": {"notes": ["DFT reaches this structure both by itself and after a learned potential has taken the relaxation's first steps. No distortion of lower symmetry was looked for, except any that an order of spins or orbitals brings, so the crystal may be unstable against one.", "Through its 6 F, Ag shares a face with 1 Ag, edges with 3 Cu, and corners with 9 Cu. Through its 6 F, Cu1 shares a face with 1 Cu, edges with 3 Ag, and corners with 3 Ag and 6 Cu (Cu–F–Cu 135 to 143°). Through its 6 F, Cu2 shares a face with 1 Cu, edges with 3 Cu, and corners with 6 Ag and 3 Cu (Cu–F–Cu 135 to 143°).", "Its Fermi level lies about 0.3 eV above a gap of about 0.3 eV, with 2 electrons between them for every 30 atoms."]}, "run_times": {"relaxation_and_ground_state": ["The learned potential PET-MAD, first guess at the structure, which DFT may not use (30 atoms): 15 s on 4 vCPUs (Intel Xeon).", "r²SCAN single point, 26 runs: from 11 s (30 atoms, 24 k-points, spin-polarised) to 9.1 min (120 atoms, 96 k-points, spin-polarised) on 16 vCPUs, summing to 28 min.", "r²SCAN relaxation, 2 runs (30 atoms, spin-polarised): 44 s (98 k-points, 8 steps) and 81 s (36 k-points, 7 steps) on 16 vCPUs.", "r²SCAN relaxation (120 atoms, 96 k-points, spin-polarised, 7 steps): 15 min on 32 vCPUs (Intel Xeon).", "r²SCAN single point with band energies, 2 runs (30 atoms, 384 k-points, spin-polarised): 57 s (bands at 6 k-points) and 2.3 min (bands at 164 k-points) on 16 vCPUs.", "Together these used 17 vCPU-hours."]}}